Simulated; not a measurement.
{"series": "Guests put into the same voids of amorphous NbN, in which only the guest changes", "guest": "Si", "host": "amorphous NbN", "what": "One extra Si atom, put in turn into each cell's roomiest void and the roomiest that lies 4.5 Å or more from that, and the lowest way that was found out of the place in which it comes to rest. That can be the site of a host atom, which it has pushed away. These are single hops, often uphill or with neighbours moving too, and not a path across the film.", "method": "Plane-wave PAW DFT in our DFT code, in neutral cells at the host's own lattice, with a Gaussian smearing of 0.1 eV and no vibrational terms. r²SCAN relaxed the atoms to about 0.025 eV/Å, and ran climbing-image elastic bands to 0.06, at the one k-point (¼, ¼, ¼) and without the program's default test that a top has only one unstable direction. Its energies are single points with a search for lower electronic states, on a shifted 2×2×2 mesh, with a smooth cutoff centred on 510 eV, and are extrapolated to no smearing. PBEsol and RPBE have the same structures, scaled to the host's volume in that functional, with no relaxation or search of their own, so a very low barrier can come out negative. They start from r²SCAN's state, or for a foreign guest from V to Ni afresh, with a moment on it.", "search": "The learned potential PET-MAD-S 1.6 let the guest fall, up to six times, to any lower state that it found within 2 Å or behind a barrier under 0.3 eV. It then pulled it in up to 16 directions until it rested in a well 2 Å or more away, and relaxed up to six of those paths. r²SCAN ran up to four of the lowest. From r²SCAN's start, another learned potential then made bands to up to 32 points around the guest, and r²SCAN ran up to three of the lowest. Where r²SCAN met a lower start, both searches proposed again from there, for up to six rounds in all. r²SCAN's lowest band from the last start that moves the guest 1.8 Å or more is given, with any that ends in a well preferred. In 2 of the voids a like guest's result pointed to a much lower path or site, so its path, or its whole structure with this guest in its place, was tried too, with more rounds from any lower start. ", "definitions": "The solution energy is the cell's with the guest, less the host's and that of an atom of the guest's element. Where the host relaxed to a lower state once the guest was taken out, that state is the reference (host_settled_by_eV). The barrier is the path's top over its start, and the top over the element is the sum of those two. Any settling of the glass along the path counts in its top and end. An element's reference is its crystal, relaxed in each functional: diamond-type Si. A rate is (kT/h) exp(−barrier/kT), with that prefactor assumed, for a guest that is already at the start. It ignores the hop back, and so is no rate of diffusion. Neighbours lie within 0.45 Å of the sum of the two covalent radii. Charges and volumes are Bader's, and are null where the program warned of unstable basins at or beside the guest, and for Be, whose charges proved erratic. Moments are Hirshfeld's, and in a host that is otherwise no magnet a small one on the cell alone may be an artefact. atoms_near lists those within 3.6 Å of the guest, by their x, y and z from it in Å. band is at the one k-point, and gives each image's distance of the guest from its start in Å, and its energy in eV. Of the other bands, an unfinished one was usually stopped as too high, so its top is no saddle, and one to no well ends under 0.05 eV below its top. band's_warnings are the program's own codes. estimated_change_at_a_relaxed_volume_eV comes from the pressures and the bulk modulus, and isn't included in any value.", "lab_check": "This missed its check. It rests on three loose measurements of Cu's activation energy, with a mark of 25% on average. The last probably includes the energy of solution, and our mean top over the element is 58% under it. We found no value that we could use for amorphous Ta–N, Ta–Si–N, Ti–Si–N, W–N or a carbide. In 32 scored cases in metallic glasses the same barrier was on average 53% off, and too low in all. So these single hops' barriers and rates shouldn't be taken for those of long-range diffusion. No solution energy was checked.", "known_errors": "Sites differ, so in nitrides and carbides a case's mean solution energy has a standard error of about 0.24 eV (34% of its typical size), and its mean barrier one of 0.23 eV (18%). In other hosts those are 0.16 eV (26%) and 0.18 eV (16%). A missed path leaves a barrier too high, and a missed site leaves a solution energy too high and usually its barrier too low. A settling of the glass that no run exposed counts as binding, and leaves a solution energy too low. The later rounds of the search lowered the first round's top by over 0.1 eV in 161 of 791 voids. In 5% of hops the motion across the top is chiefly the host's, so the barrier of the guest's own step may differ. In 15 cases, a search twice as hard from another seed moved 90 solution energies by a mean of 0.24 eV (31% of their mean size): 22 down and 14 up by over 0.1 eV, and at worst by 2.0. It moved 88 barriers by a mean of 0.29 eV (22% of their mean size): 22 down and 24 up by over 0.1 eV, and at worst by 2.5. It moved those 15 cases' mean barriers by a mean of 0.16 eV (12% of their mean size). Going from the one k-point to the mesh moved 1309 barriers of voids and vacancies by a mean of 0.05 eV (5% of their mean size), and a 3×3×3 mesh then moved 16 voids' barriers by a mean of 0.02 eV (1% of their mean size). VASP's r²SCAN, on the same structures, differed from 23 barriers by a mean of 0.005 eV (0.5% of their mean size). The test of a top's order left 13 voids' barriers unchanged, 12 of them in metallic glasses. Three more, in trial cells of nitrides, gave no comparison, as the repeat found a lower start. No larger cell was tried.", "the_host": {"cells": "3 periodic cells with no surface, chosen from four or five for a low energy and no strong Bragg peak, though so small a cell can be partly ordered or demixed. Learned potentials quenched them from the melt (NEP89, under 1 GPa, at about 100 K/ps; PET-MAD-S 1.6 at about 200 K/ps), with springs to keep hot anions from pairing. The learned PET-MAD-S 1.6 annealed each briefly and kept whichever of 500 or more local disturbances, swaps of unlike atoms among them, lowered it, and r²SCAN relaxed it to about zero stress. Such a glass can still settle further, and a deposited film can be more porous, less pure or crystalline.", "atoms_in_a_cell": {"N": 56, "Nb": 56}, "in_r²SCAN_without_spin": {"density_g_cm3": 7.47, "one_cell's_rough_bulk_modulus_GPa": 240, "states_at_the_Fermi_level_per_eV_and_atom": 0.36, "mean_Bader_charges_e": {"N": -1.64, "Nb": 1.64}}}, "over_the_voids": {"solution_energy_eV": {"count": 6, "mean": {"r²SCAN": 0.55, "PBEsol": 0.32, "RPBE": 0.66}, "r²SCAN's_range": [1.06], "r²SCAN's_standard_error": 0.18, "methods'_agreement_beyond_0.05_eV": {"on_each_member's_sign": {"agree": 4, "disagree": 2}, "on_each_pair's_order": {"agree": 13, "disagree": 0, "too_close_to_tell": 2}}}, "barrier_eV": {"count": 6, "mean": {"PBEsol": 1.49, "RPBE": 1.42}, "r²SCAN's_range": [0.92], "r²SCAN's_standard_error": 0.28, "methods'_agreement_beyond_0.05_eV": {"on_each_member's_sign": {"agree": 6, "disagree": 0}, "on_each_pair's_order": {"agree": 14, "disagree": 1}}}, "top_over_the_element_eV": {"count": 6, "mean": {"r²SCAN": 2.17, "PBEsol": 1.81, "RPBE": 2.09}, "r²SCAN's_standard_error": 0.24, "methods'_agreement_beyond_0.05_eV": {"on_each_member's_sign": {"agree": 6, "disagree": 0}, "on_each_pair's_order": {"agree": 14, "disagree": 1}}}}, "voids": [{"cell": 1, "doubts": ["Some of these results are doubtful; see the notes after them."], "solution_energy_eV": {"r²SCAN": 1.05, "PBEsol": 0.76, "RPBE": 1.14}, "barrier_eV": {"r²SCAN": 1.5, "PBEsol": 1.11, "RPBE": 1.49}, "top_over_the_element_eV": {"r²SCAN": 2.55, "PBEsol": 1.86, "RPBE": 2.64}, "end_over_start_eV": {"r²SCAN": 0.94, "PBEsol": 0.57, "RPBE": 1.06}, "log10_of_the_hop's_rate_per_s": {"100 °C": {"r²SCAN": -7.4, "PBEsol": -2.0, "RPBE": -7.3, "spread": 5.4}, "400 °C": {"r²SCAN": 1.9, "PBEsol": 4.9, "RPBE": 2.0, "spread": 3.0}}, "in_r²SCAN": {"start's_distance_from_the_void_Å": 0.5, "at_the_start": {"neighbours": {"N": {"count": 2, "shortest_Å": 1.76, "mean_Å": 1.77}, "Nb": {"count": 9, "shortest_Å": 2.66, "mean_Å": 2.84}}, "charge_e": 0.99, "volume_Å³": 11.0, "moment_μB": 0.0}, "host_atoms_displaced_over_1_Å_at_the_start": {}, "rise_in_the_cell's_pressure_on_insertion_GPa": 1.41, "estimated_change_at_a_relaxed_volume_eV": {"solution_energy": -0.04, "barrier": 0.03}, "at_the_top": {"neighbours": {"N": {"count": 2, "shortest_Å": 1.77, "mean_Å": 1.86}, "Nb": {"count": 6, "shortest_Å": 2.55, "mean_Å": 2.75}}, "charge_e": 0.89, "volume_Å³": 12.3, "moment_μB": 0.0}, "moving_most_across_the_top": "N, 2.3 Å from the guest", "at_the_end": {"neighbours": {"N": {"count": 3, "shortest_Å": 1.78, "mean_Å": 1.8}, "Nb": {"count": 5, "shortest_Å": 2.64, "mean_Å": 2.85}}, "charge_e": 1.9, "volume_Å³": 8.8, "moment_μB": 0.0}, "jump_Å": 2.17, "neighbours_left_behind": 6, "other_atoms_that_moved_over_1_Å": ["N 1.9", "Nb 1.7", "N 1.3"], "band": [[0.0, 0.0], [0.3, 1.08], [1.1, 1.6], [1.3, 1.63], [1.4, 1.35], [1.4], [1.2, 0.9], [1.1, 1.17], [1.2, 1.32], [1.6, 1.6], [2.2]], "band_ended_unconverged_with_forces_eV_Å": {"at_its_top": 0.011, "largest": 0.051}, "other_bands'_tops_eV": ["1.88 (unfinished)", "3.23 (unfinished)", "3.49 (unfinished)"], "moved_with_spin": false, "rise_in_the_cell's_pressure_from_start_to_top_GPa": -0.77}, "notes_on_the_results": {"doubts": ["The motion across the top is chiefly that of other atoms, so the barrier of the hopping atom's own step may differ."]}}, {"cell": 1, "solution_energy_eV": {"r²SCAN": 0.17, "PBEsol": -0.09, "RPBE": 0.38}, "barrier_eV": {"PBEsol": 2.94, "RPBE": 2.37}, "top_over_the_element_eV": {"PBEsol": 2.84, "RPBE": 2.76}, "end_over_start_eV": {"PBEsol": 2.56, "RPBE": 2.01}, "log10_of_the_hop's_rate_per_s": {"100 °C": {"r²SCAN": -24.6, "PBEsol": -26.8, "RPBE": -19.2, "spread": 7.6}, "400 °C": {"r²SCAN": -7.6, "PBEsol": -8.8, "RPBE": -4.6, "spread": 4.2}}, "in_r²SCAN": {"start's_distance_from_the_void_Å": 0.5, "at_the_start": {"neighbours": {"N": {"count": 1, "shortest_Å": 1.83, "mean_Å": 1.83}, "Nb": {"count": 8, "shortest_Å": 2.58, "mean_Å": 2.81}}, "charge_e": -0.18, "volume_Å³": 16.0, "moment_μB": 0.0}, "host_atoms_displaced_over_1_Å_at_the_start": {"N": 2, "Nb": 1}, "rise_in_the_cell's_pressure_on_insertion_GPa": 0.95, "estimated_change_at_a_relaxed_volume_eV": {"solution_energy": -0.02, "barrier": -0.23}, "at_the_top": {"neighbours": {"N": {"count": 1, "shortest_Å": 1.79, "mean_Å": 1.79}, "Nb": {"count": 7, "shortest_Å": 2.44, "mean_Å": 2.69}}, "charge_e": 0.02, "volume_Å³": 13.5, "moment_μB": 0.0}, "moving_most_across_the_top": "the guest", "at_the_end": {"neighbours": {"N": {"count": 1, "shortest_Å": 2.05, "mean_Å": 2.05}, "Nb": {"count": 7, "shortest_Å": 2.45, "mean_Å": 2.65}}, "charge_e": -0.45, "volume_Å³": 15.3, "moment_μB": 0.0}, "jump_Å": 3.1, "neighbours_left_behind": 6, "other_atoms_that_moved_over_1_Å": ["N 2.3", "Nb 1.4"], "band": [[0.0, 0.0], [0.3, 1.38], [0.7, 2.37], [0.4, 0.82], [1.2, 1.36], [1.0, 1.43], [1.0, 1.33], [1.5, 2.3], [2.3, 2.4], [2.6, 2.63], [3.1, 2.06]], "band's_warnings": ["neb_end_point"], "other_bands'_tops_eV": ["2.73", "2.73", "2.73", "3.03 (unfinished)", "3.65 (unfinished)"], "moved_with_spin": false, "rise_in_the_cell's_pressure_from_start_to_top_GPa": 2.81}}, {"cell": 2, "solution_energy_eV": {"r²SCAN": 1.06, "PBEsol": 0.81, "RPBE": 1.15}, "barrier_eV": {"r²SCAN": 0.92, "PBEsol": 0.73, "RPBE": 0.71}, "top_over_the_element_eV": {"r²SCAN": 1.97, "PBEsol": 1.54, "RPBE": 1.86}, "end_over_start_eV": {"r²SCAN": 0.45, "PBEsol": 0.4, "RPBE": 0.26}, "log10_of_the_hop's_rate_per_s": {"100 °C": {"r²SCAN": 0.5, "PBEsol": 3.1, "RPBE": 3.4, "spread": 2.9}, "400 °C": {"r²SCAN": 6.3, "PBEsol": 7.7, "RPBE": 7.9, "spread": 1.6}}, "in_r²SCAN": {"start's_distance_from_the_void_Å": 2.0, "at_the_start": {"neighbours": {"N": {"count": 2, "shortest_Å": 1.73, "mean_Å": 1.74}, "Nb": {"count": 4, "shortest_Å": 2.55, "mean_Å": 2.74}}, "charge_e": 1.41, "volume_Å³": 10.5, "moment_μB": 0.0}, "host_atoms_displaced_over_1_Å_at_the_start": {"Nb": 1}, "rise_in_the_cell's_pressure_on_insertion_GPa": 1.74, "estimated_change_at_a_relaxed_volume_eV": {"solution_energy": -0.05, "barrier": -0.06}, "at_the_top": {"neighbours": {"N": {"count": 1, "shortest_Å": 1.68, "mean_Å": 1.68}, "Nb": {"count": 5, "shortest_Å": 2.62, "mean_Å": 2.83}}, "charge_e": 0.68, "volume_Å³": 15.9, "moment_μB": 0.0}, "moving_most_across_the_top": "the guest", "at_the_end": {"neighbours": {"N": {"count": 2, "shortest_Å": 1.77, "mean_Å": 1.83}, "Nb": {"count": 6, "shortest_Å": 2.49, "mean_Å": 2.76}}, "charge_e": 0.98, "volume_Å³": 12.1, "moment_μB": 0.0}, "jump_Å": 2.01, "neighbours_left_behind": 3, "other_atoms_that_moved_over_1_Å": [], "band": [[0.0, 0.0], [0.1, 0.12], [0.3, 0.48], [0.6, 0.5], [1.0, 0.92], [1.6, 0.7], [2.0, 0.47]], "other_bands'_tops_eV": ["0.92", "0.95", "1.42", "1.42 (unfinished)", "1.55 (unfinished)"], "moved_with_spin": false, "rise_in_the_cell's_pressure_from_start_to_top_GPa": 0.82}}, {"cell": 2, "took_the_site_of_a_host_atom": "Nb", "doubts": ["Some of these results are doubtful; see the notes after them."], "barrier_eV": {"r²SCAN": 2.0, "PBEsol": 1.88, "RPBE": 1.61}, "end_over_start_eV": {"r²SCAN": 1.74, "PBEsol": 1.72, "RPBE": 1.45}, "log10_of_the_hop's_rate_per_s": {"100 °C": {"r²SCAN": -14.2, "PBEsol": -12.5, "RPBE": -8.8, "spread": 5.4}, "400 °C": {"r²SCAN": -1.9, "PBEsol": -0.9, "RPBE": 1.1, "spread": 3.0}}, "host_settled_by_eV": {"r²SCAN": 1.02}, "in_r²SCAN": {"start's_distance_from_the_void_Å": 1.8, "at_the_start": {"neighbours": {"N": {"count": 1, "shortest_Å": 1.82, "mean_Å": 1.82}, "Nb": {"count": 6, "shortest_Å": 2.63, "mean_Å": 2.78}}, "charge_e": 0.17, "volume_Å³": 15.9, "moment_μB": 0.0}, "host_atoms_displaced_over_1_Å_at_the_start": {"Nb": 1}, "rise_in_the_cell's_pressure_on_insertion_GPa": 0.65, "estimated_change_at_a_relaxed_volume_eV": {"solution_energy": 0.01, "barrier": -0.09}, "at_the_top": {"neighbours": {"N": {"count": 1, "shortest_Å": 1.73, "mean_Å": 1.73}, "Nb": {"count": 7, "shortest_Å": 2.66, "mean_Å": 2.86}}, "charge_e": 0.46, "volume_Å³": 15.7, "moment_μB": 0.0}, "moving_most_across_the_top": "the guest", "at_the_end": {"neighbours": {"N": {"count": 3, "shortest_Å": 1.76, "mean_Å": 1.94}, "Nb": {"count": 7, "shortest_Å": 2.52, "mean_Å": 2.77}}, "charge_e": 1.15, "volume_Å³": 11.2, "moment_μB": 0.0}, "jump_Å": 2.2, "neighbours_left_behind": 5, "other_atoms_that_moved_over_1_Å": [], "band": [[0.0, 0.0], [0.1, 0.19], [0.5, 0.43], [1.1, 0.69], [1.3, 1.46], [1.9, 1.93], [2.2, 1.63]], "other_bands'_tops_eV": ["1.97", "1.99", "2.26 (unfinished)", "2.65 (unfinished)", "2.72 (unfinished)", "3.61 (unfinished)"], "moved_with_spin": false, "rise_in_the_cell's_pressure_from_start_to_top_GPa": 2.23}, "notes_on_the_results": {"doubts": ["The host settled by 1.0 eV around this guest, so its cell is no longer quite the one that other guests met."]}}, {"cell": 3, "solution_energy_eV": {"PBEsol": -0.23, "RPBE": 0.06}, "end_over_start_eV": {"PBEsol": 1.24, "RPBE": 1.35}, "log10_of_the_hop's_rate_per_s": {"100 °C": {"r²SCAN": -4.6, "PBEsol": -6.5, "RPBE": -6.5, "spread": 1.9}, "400 °C": {"r²SCAN": 3.4, "PBEsol": 2.4, "RPBE": 2.4, "spread": 1.0}}, "in_r²SCAN": {"start's_distance_from_the_void_Å": 1.2, "at_the_start": {"neighbours": {"N": {"count": 3, "shortest_Å": 1.73, "mean_Å": 1.74}, "Nb": {"count": 4, "shortest_Å": 2.74, "mean_Å": 3.01}}, "charge_e": 2.25, "volume_Å³": 8.3, "moment_μB": 0.0}, "host_atoms_displaced_over_1_Å_at_the_start": {"N": 2, "Nb": 1}, "rise_in_the_cell's_pressure_on_insertion_GPa": 2.25, "estimated_change_at_a_relaxed_volume_eV": {"solution_energy": -0.1, "barrier": 0.04}, "at_the_top": {"neighbours": {"N": {"count": 3, "shortest_Å": 1.67, "mean_Å": 1.68}, "Nb": {"count": 6, "shortest_Å": 2.79, "mean_Å": 3.01}}, "charge_e": 2.88, "volume_Å³": 4.7, "moment_μB": 0.0}, "moving_most_across_the_top": "the guest", "at_the_end": {"neighbours": {"N": {"count": 3, "shortest_Å": 1.7, "mean_Å": 1.71}, "Nb": {"count": 5, "shortest_Å": 2.57, "mean_Å": 2.88}}, "charge_e": 2.5, "volume_Å³": 5.8, "moment_μB": 0.0}, "jump_Å": 2.61, "neighbours_left_behind": 6, "other_atoms_that_moved_over_1_Å": ["Nb 1.1"], "band": [[0.0, 0.0], [0.8, 0.36], [1.0, 0.1], [1.1, 0.53], [1.7, 0.51], [1.8, 0.58], [1.9, 0.81], [1.9, 0.77], [1.9, 0.45], [2.3, 1.29], [2.6, 1.21]], "other_bands'_tops_eV": ["1.93 (unfinished)", "3.03 (unfinished)", "3.72 (unfinished)"], "moved_with_spin": false, "rise_in_the_cell's_pressure_from_start_to_top_GPa": -0.58}}, {"cell": 3, "solution_energy_eV": {"r²SCAN": 0.56, "PBEsol": 0.54, "RPBE": 0.64}, "barrier_eV": {"r²SCAN": 1.2, "PBEsol": 0.88, "RPBE": 0.93}, "top_over_the_element_eV": {"r²SCAN": 1.76, "PBEsol": 1.43, "RPBE": 1.57}, "end_over_start_eV": {"r²SCAN": 0.33, "PBEsol": 0.51, "RPBE": 0.49}, "log10_of_the_hop's_rate_per_s": {"100 °C": {"r²SCAN": -3.4, "PBEsol": 1.0, "RPBE": 0.3, "spread": 4.4}, "400 °C": {"r²SCAN": 4.1, "PBEsol": 6.5, "RPBE": 6.2, "spread": 2.4}}, "in_r²SCAN": {"start's_distance_from_the_void_Å": 1.4, "at_the_start": {"neighbours": {"N": {"count": 2, "shortest_Å": 1.78, "mean_Å": 1.79}, "Nb": {"count": 7, "shortest_Å": 2.51, "mean_Å": 2.85}}, "charge_e": 0.96, "volume_Å³": 13.3, "moment_μB": 0.0}, "host_atoms_displaced_over_1_Å_at_the_start": {"N": 3, "Nb": 2}, "rise_in_the_cell's_pressure_on_insertion_GPa": 2.3, "estimated_change_at_a_relaxed_volume_eV": {"solution_energy": -0.1, "barrier": -0.05}, "at_the_top": {"neighbours": {"N": {"count": 3, "shortest_Å": 1.86, "mean_Å": 2.0}, "Nb": {"count": 5, "shortest_Å": 2.48, "mean_Å": 2.8}}, "charge_e": 1.0, "volume_Å³": 12.5, "moment_μB": 0.0}, "moving_most_across_the_top": "the guest", "at_the_end": {"neighbours": {"N": {"count": 3, "shortest_Å": 1.7, "mean_Å": 1.76}, "Nb": {"count": 7, "shortest_Å": 2.53, "mean_Å": 2.76}}, "charge_e": 1.81, "volume_Å³": 7.9, "moment_μB": 0.0}, "jump_Å": 2.36, "neighbours_left_behind": 5, "other_atoms_that_moved_over_1_Å": ["Nb 1.3", "Nb 1.3"], "band": [[0.0, 0.0], [0.1, -0.06], [0.1, -0.06], [0.1, 0.01], [1.3], [2.0, 0.65], [2.4, 0.13]], "band's_warnings": ["neb_end_point"], "other_bands'_tops_eV": ["1.99", "2.12 (unfinished)", "2.61 (unfinished)", "2.76 (unfinished)", "1.80 (unfinished)"], "moved_with_spin": false, "rise_in_the_cell's_pressure_from_start_to_top_GPa": 0.54}}], "run_times": ["a search for paths on the learned potential PET-MAD-S 1.6 (113 atoms): 4,163 s on 16 vCPUs (Intel Xeon).", "r²SCAN relaxations and elastic bands in our DFT code, for a guest in a void, 22 runs (113 atoms): 17 to 165 s each on one H100.", "searches for saddles and their ends with a learned potential, and not DFT, 9 runs (113 atoms): 74 to 143 s each on one shared H100.", "searches for lower electronic states, and single points in r²SCAN, PBEsol and RPBE, in our DFT code, 7 runs (112 to 113 atoms): 39 to 104 s each on one H100.", "a search for paths on the learned potential PET-MAD-S 1.6, 5 runs (113 atoms): 1,643 to 3,055 s each on 4 vCPUs (AMD EPYC, AMD EPYC 9755, Intel Xeon).", "r²SCAN relaxation of an element's crystal in our DFT code (2 atoms): 6 s on 8 vCPUs (AMD EPYC).", "PBEsol relaxation of an element's crystal in our DFT code (2 atoms): 5 s on 8 vCPUs (AMD EPYC).", "RPBE relaxation of an element's crystal in our DFT code (2 atoms): 6 s on 8 vCPUs (AMD EPYC).", "searches for lower electronic states, and single points in r²SCAN, PBEsol and RPBE, in our DFT code, 3 runs (112 atoms): 28 to 33 s each on one H200."]}